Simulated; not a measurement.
{"property": "capture of carriers at a defect's level", "host": "crystalline InGaZnO₄, with Ga and Zn ordered in rows", "formula": "InGaZnO4", "space_group": "P2/m", "defect": "N on a site of O next to a vacancy of O", "symbol": "N_O–v_O", "level": "(+2/+1)", "lies_on": "site 3 of O's 4 kinds (2 Ga and 2 Zn at a mean 2.03 Å in the crystal) and site 4 of O's 4 kinds (3 In and 1 Zn at a mean 2.12 Å in the crystal)", "method": "Every value is calculated by DFT, and not measured, in our plane-wave PAW DFT code. Each is under its method's name: the screened hybrid HSE06; DD-r²SCAN, which is r²SCAN with a share of 1/ε∞ = 0.247 of unscreened exact exchange; the middle-range hybrid HISS; or plain r²SCAN, whose gap is too narrow. The cell has 168 sites, on r²SCAN's lattice, with one mean-value k-point and smooth cutoffs centred on 510 eV (HSE06 and HISS) and 540 eV (DD-r²SCAN and r²SCAN). Each charge's start came from a search of many sites, shapes and spins in r²SCAN and HSE06, on an earlier build. HSE06 relaxed those starts. To find two states that a downhill path joins, one charge's structure is then given the other charge and relaxed. Each method relaxed both states at those spins, and followed each along the line through the minima, with closed shells kept unpolarised. Lower electronic states were searched for at both minima's structures, and not at the other points. The points take a looser SCF tolerance than the default, which moved a test's energy by under 0.2 meV. Where the carrier leaves its orbital on the defect, the difference of the two curves is extended as a straight line. Levels have Kumagai and Oba's correction (Phys. Rev. B 89, 195205), and count from that method's own band edges. The ions beyond the cell are added, as a second vibration that a point charge displaces, to the relaxation energies, Huang–Rhys factors, light, barriers and cross-sections. Cross-sections follow Alkauskas, Yan and Van de Walle (Phys. Rev. B 90, 075202), on each method's anharmonic curves. All take HSE06's electron–phonon coupling with the bands within 26 meV of the edge, uncorrected for the cell's charge, and a point charge's Sommerfeld factor at HSE06's harmonic mean mass. That analysis is by our own code. There is no spin–orbit coupling, dispersion term, vibrational entropy or narrowing of the gap by vibrations.", "lab_check": {"result": "This kind missed most of the marks that were set before it was compared with measurements. Only its levels passed. The figures are HSE06's, mostly for Si, Ge and GaN, and no gate oxide or silicon nitride was checked.", "levels": "Passed in HSE06 and DD-r²SCAN, and missed in the other two. 55 of 57 were found, and missed by 0.13 eV on average (10% of the gap), and by up to 0.67. DD-r²SCAN's missed by 0.13, HISS's by 0.18 and r²SCAN's by 0.28. Differences within a host missed by 0.14 eV, which is 90% of their mean size, though those over 0.2 eV had the right sign in 93% of pairs. The only three in oxides (Ga₂O₃ and ZnO) were all about 0.4 eV too shallow (34 to 71% of their depth). HSE06's gaps of GaN and AlN are 8% too narrow, and the other hybrids' 5 to 16% too wide. Oxides' gaps may be further off.", "relaxation_energies": "Missed. 20 were too large by 0.17 eV on average (53% of the measured mean), as an offset and not a factor, and the other hybrids' were larger still. In GaN about 0.07 eV of that comes from how the measured ones are defined. Changes within a host were good to 28%, and those over 0.1 eV had the right sign in 96% of pairs. Ten phonon energies were 37% too low, largely as they leave out the ions beyond the cell.", "light": "Missed. All 16 energies were too low, by 0.45 eV on average (17%; DD-r²SCAN's missed by 12% and HISS's by 11%) and by up to 1.3 in ZnO, though changes over 0.2 eV within a host all had the right sign. Ten widths in GaN were within 11% on average, but their order was unreliable.", "cross_sections": "Missed badly. 30 of 44 got a value. The 16 that release under three times their relaxation energy were off by a median factor of 10, and by up to 10⁵. The other 14 were off by a median factor of about 6,000, and by up to 10¹⁰ or more, nearly all too low, as were all 7 at attractive centres.", "barriers": "Missed. The cross-sections' own had a value for only 11, which missed by 0.02 eV on average, or as much as their size. Of the 16 classical barriers on the curves, 8 were under 0.1 eV, and the rest were 0.12 to 2.3 eV. So a high barrier or a small cross-section here doesn't show that the real capture is slow."}, "known_error": "A random sample, of 69 levels of 25 defects, was repeated in HSE06 in a cell about twice as large, at one k-point. In gaps over 2 eV the levels moved by 0.3% of the gap on average, the relaxation energies by 1.5% of their mean and the barriers by 5% of theirs. In narrower gaps those were 1.3%, 7% and 27%, the last mostly in a few cases. Cross-sections typically moved under twofold, but at worst by over 10⁵ (in Ge). By the later, fuller set of those repeats, about one in nine distances between the minima, and one in seven Huang–Rhys factors, moved by 10% or more. Searching 26 crossings in all coordinates changed their barriers by about 20% of their mean, and lowered 5 by over 0.1 eV. In a small cell, VASP's HSE06 repeated 172 sums of the two relaxation energies to 0.3% of their mean in the wider gaps, and to 0.5% in the narrower. In one more it ended in another electronic state, and was 55% higher. A barrier that rests on an extended curve is rough. Searching 61 defects again, with three times the random moves, found a lower state at 7 of their 183 stable charges (4%).", "definitions": "Q is the mass-weighted distance along the straight line from the higher charge's minimum (x = 0) to the lower's (x = 1). A charge's relaxation energy is its energy at the other's structure above its own minimum. Its phonon energy is from the cell's curvature along Q about that minimum, and its Huang–Rhys factor counts the phonons in its relaxation. A barrier on the curves is the least classical energy at which the two states meet, with the carrier at its band's edge. Tunnelling or a crossing off the line can make a real activation energy far lower, and a repulsive centre's field adds to it. Marcus's is (released − λ)²/4λ, for the mean relaxation energy λ, where the two are within twofold. A capture is inverted if it releases more than the final charge's relaxation energy. Light's energies are vertical ones, between the level and that band's edge. They're given where they lie in the gap and both charges keep the carrier on the defect, and don't show that it glows. A width is at half height, for a Gaussian. It takes one vibration along the line for all those in the cell, and so is narrower than they would give wherever soft and stiff ones both take part. A cross-section is for direct capture by many phonons alone, into one final structure, and is the coefficient over √(3kT/m), with the density-of-states mass. It leaves out capture through excited or hydrogen-like states, other vibrations, Auger capture and light, so a real one can be far larger. The carrier is taken to be in its band, though many oxides trap holes by themselves. A host's atom between the sites, with an empty site beside it, has sometimes just swung aside by about 1 Å, with its bonds whole. A small v is a vacancy.", "notes_with_values_in_HSE06_unless_they_name_another_method": ["Some of these results are doubtful; see the notes after them."], "band_gap_eV": {"HSE06": 3.02, "DD-r²SCAN": 4.08, "HISS": 4.04, "r²SCAN": 1.79}, "level_above_valence_band_eV": {"HSE06": 1.49, "DD-r²SCAN": 2.22, "HISS": 2.17, "r²SCAN": 0.61}, "distance_between_the_minima_u½Å": {"HSE06": 4.36, "DD-r²SCAN": 4.39, "HISS": 4.12, "r²SCAN": 3.87}, "longest_move_of_an_atom_Å": {"HSE06": 0.27, "DD-r²SCAN": 0.27, "HISS": 0.28, "r²SCAN": 0.25}, "part_of_each_relaxation_energy_from_ions_beyond_the_cell_eV": 0.26, "states": [{"charge": 2, "net_spin_μB": 1, "structure_in_HSE06": "One N lies on a 4-fold site of O, with 2 Ga at 1.92 to 1.93 Å and 1 Zn at 1.94 Å. A 4-fold site of O is empty, 2.81 Å from the N.", "relaxation_energy_eV": {"HSE06": 1.09, "DD-r²SCAN": 1.19, "HISS": 1.27, "r²SCAN": 0.85}, "phonon_energy_meV": {"HSE06": 20, "DD-r²SCAN": 21, "HISS": 23, "r²SCAN": 20}, "Huang_Rhys_factor": {"HSE06": 44.0, "DD-r²SCAN": 48.0, "HISS": 47.0, "r²SCAN": 33.0}}, {"charge": 1, "net_spin_μB": 0, "structure_in_HSE06": "One N lies on a 4-fold site of O, with 2 Ga at 1.88 Å and 2 Zn at 1.90 to 2.16 Å. A 4-fold site of O is empty, 2.97 Å from the N.", "relaxation_energy_eV": {"HSE06": 1.08, "DD-r²SCAN": 1.11, "HISS": 1.17, "r²SCAN": 0.94}, "phonon_energy_meV": {"HSE06": 22, "DD-r²SCAN": 22, "HISS": 24, "r²SCAN": 22}, "Huang_Rhys_factor": {"HSE06": 41.0, "DD-r²SCAN": 43.0, "HISS": 42.0, "r²SCAN": 34.0}}], "electron_capture": {"reaction": "N_O–v_O(+2) + e⁻ → N_O–v_O(+1)", "centre": "attractive", "energy_released_eV": {"HSE06": 1.53, "DD-r²SCAN": 1.87, "HISS": 1.87, "r²SCAN": 1.19}, "barrier_on_the_curves_eV": {"HSE06": 0.06, "r²SCAN": 0.02}, "Marcus's_barrier_eV": {"HSE06": 0.05, "DD-r²SCAN": 0.11, "HISS": 0.09, "r²SCAN": 0.02}, "emitted_light_eV": {"HSE06": 0.46, "DD-r²SCAN": 0.76, "HISS": 0.7, "r²SCAN": 0.24}, "its_width_at_0_K_eV": {"DD-r²SCAN": 0.42, "HISS": 0.43}, "absorbed_light_that_frees_the_carrier_eV": {"HSE06": 2.62, "DD-r²SCAN": 3.06, "HISS": 3.15}, "direct_multiphonon_cross_section_at_300_K_cm²": {"HSE06": 3.3e-14, "r²SCAN": 9.3e-14}, "in_HSE06": {"coupling_eV_per_u½Å": 0.022, "coupling_taken_at": "N_O–v_O(+1)", "Sommerfeld_factor_at_300_K": 14.0, "coefficient_at_300_K_cm³_per_s": 7.7e-07, "cross_section_cm²": {"150 K": 3.6e-14, "450 K": 3.2e-14}, "its_activation_energy_near_300_K_eV": 0.0}}, "hole_capture": {"reaction": "N_O–v_O(+1) + h⁺ → N_O–v_O(+2)", "centre": "repulsive", "energy_released_eV": {"HSE06": 1.49, "DD-r²SCAN": 2.22, "HISS": 2.17, "r²SCAN": 0.61}, "barrier_on_the_curves_eV": {"HSE06": 0.05, "r²SCAN": 0.02}, "Marcus's_barrier_eV": {"HSE06": 0.04, "DD-r²SCAN": 0.25, "HISS": 0.19, "r²SCAN": 0.02}, "emitted_light_eV": {"HSE06": 0.4, "DD-r²SCAN": 1.03, "HISS": 0.9}, "its_width_at_0_K_eV": {"DD-r²SCAN": 0.44, "HISS": 0.46}, "absorbed_light_that_frees_the_carrier_eV": {"HSE06": 2.56, "DD-r²SCAN": 3.32, "HISS": 3.34, "r²SCAN": 1.55}, "direct_multiphonon_cross_section_at_300_K_cm²": {"HSE06": 1.7e-19, "r²SCAN": 2.5e-19}, "in_HSE06": {"coupling_eV_per_u½Å": 0.0041, "coupling_taken_at": "N_O–v_O(+2)", "Sommerfeld_factor_at_300_K": 0.00055, "coefficient_at_300_K_cm³_per_s": 1.4e-12, "cross_section_cm²": {"150 K": 1.1e-20, "450 K": 6.3e-19}, "its_activation_energy_near_300_K_eV": 0.09}}, "agreement_between_methods": {"the_level_lies": {"in the gap's lower half": "HSE06 and r²SCAN", "in the gap's upper half": "DD-r²SCAN and HISS"}, "the_lower_barrier_on_the_curves_is": {"neither, within 0.05 eV or both too high": "HSE06 and r²SCAN", "the electron's": "DD-r²SCAN and HISS"}, "the_electron's_capture_is": {"inverted": "HSE06, DD-r²SCAN, HISS and r²SCAN"}, "the_hole's_capture_is": {"inverted": "HSE06, DD-r²SCAN and HISS", "not inverted": "r²SCAN"}, "range_of_λ_among_the_hybrids_as_percent_of_its_mean": 12}, "atoms_in_HSE06": {"orbital_that_takes_the_carrier": "By Löwdin's projections at x = 0.5 and one k-point, which can make like atoms differ, it has 69% on N1 (mostly p), and 1% on the half of the atoms that is furthest from the defect.", "bonds_and_near_distances_that_change_most_Å_from_+2_to_+1": ["Zn2–N1 2.654 → 2.160", "O3–In2 2.780 → 2.579", "Ga1–O8 2.200 → 2.372", "In1–O2 2.678 → 2.523", "Zn2–O9 1.928 → 2.073", "Ga2–O7 2.201 → 2.340", "In3–Zn1 4.053 → 3.923", "In2–Zn1 3.809 → 3.684", "In1–Zn1 3.753 → 3.655"], "shortest_distances_between_a_vacancy's_neighbours_Å": ["In–In 3.62 → 3.60 (3.30 in the perfect crystal)", "In–In 3.62 → 3.61 (3.32 in the perfect crystal)", "In–In 3.64 → 3.62 (3.32 in the perfect crystal)", "In–Zn 3.75 → 3.65 (3.54 in the perfect crystal)", "In–Zn 3.81 → 3.68 (3.54 in the perfect crystal)", "In–Zn 4.05 → 3.92 (3.57 in the perfect crystal)"], "columns": "atom | place at x = 0, in Å from the defect's middle | move to x = 1, in Å | moments at x = 0 and 1, in μB | Bader charges likewise", "nearest_atoms": ["N1 | -0.82 -0.48 1.03 | 0.00 0.00 0.22 | 0.75 0.00 | -1.19 -1.62", "Ga1 | -2.49 0.48 0.95 | 0.06 -0.04 -0.01 | 0.02 0.00 | 1.94 1.91", "Ga2 | -0.83 -2.40 0.95 | 0.00 0.07 0.01 | 0.02 0.00 | 1.94 1.91", "Zn1 | 0.85 0.50 1.20 | -0.03 -0.02 -0.04 | 0.03 0.00 | 1.26 1.22", "In1 | 2.65 -0.54 -1.92 | 0.00 0.00 0.08 | 0.00 0.00 | 1.94 1.94", "In2 | 0.85 2.59 -1.98 | 0.00 -0.01 0.11 | 0.00 0.00 | 1.94 1.94", "In3 | -0.95 -0.55 -2.27 | 0.01 0.00 0.08 | 0.01 0.00 | 1.92 1.91", "O1 | 2.37 1.37 -2.81 | -0.01 -0.01 0.06 | 0.00 0.00 | -1.28 -1.29", "O2 | 2.50 -0.37 0.75 | 0.01 0.01 -0.07 | 0.00 0.00 | -1.33 -1.33", "O3 | 0.93 2.36 0.79 | 0.01 0.00 -0.09 | 0.00 0.00 | -1.33 -1.33", "Zn2 | -0.81 -0.46 3.69 | -0.02 -0.02 -0.27 | 0.02 0.00 | 1.33 1.33", "O4 | 0.88 -1.32 -3.02 | 0.00 0.01 0.03 | 0.00 0.00 | -1.30 -1.31", "O5 | -0.70 1.43 -3.03 | 0.01 0.00 0.03 | 0.00 0.00 | -1.31 -1.31", "O6 | -2.43 0.45 -1.01 | -0.03 0.01 0.00 | 0.03 0.00 | -1.32 -1.33", "O7 | -0.84 -2.33 3.15 | -0.01 -0.11 0.14 | 0.03 0.00 | -1.32 -1.34", "O8 | -2.45 0.44 3.15 | -0.10 0.04 0.16 | 0.03 0.00 | -1.32 -1.34", "O9 | -0.71 -0.41 5.61 | 0.02 0.01 -0.13 | 0.00 0.00 | -1.31 -1.30"]}, "curves_in_HSE06": {"columns": "x | Q in u½Å | the cell's energy in eV above its own minimum, of N_O–v_O(+2) | of N_O–v_O(+1). Brackets mark a point that the curve leaves out, as one charge's electrons are changing their state there or before it, and a dash one that wasn't obtained.", "points": ["-1.54 | -6.70 | 2.612 | (4.939)", "-1.15 | -5.03 | 1.415 | 3.528", "-0.78 | -3.39 | 0.616 | 2.412", "-0.40 | -1.73 | 0.154 | 1.520", "0.00 | 0.00 | 0.000 | 0.815", "0.25 | 1.09 | 0.056 | 0.479", "0.50 | 2.18 | 0.219 | 0.225", "0.75 | 3.27 | 0.478 | 0.061", "1.00 | 4.36 | 0.825 | 0.000", "1.39 | 6.05 | 1.538 | 0.191", "1.66 | 7.25 | 2.245 | 0.659", "1.91 | 8.34 | (3.176) | 1.470", "2.13 | 9.30 | – | 2.684"]}, "host_crystal": {"primitive_cell_Å": ["6.6346 0.0248 0.0275", "-1.6479 2.8543 0.0000", "1.6985 0.9806 8.6074"], "supercell_matrix": [[-2, -3, 1], [0, 3, -1], [-1, -3, -1]], "nearest_image_Å": 13.2, "means_over_directions_in_r²SCAN": {"optical_permittivity": 4.05, "static_permittivity": 11.9, "mean_longitudinal_optical_phonon_meV": 70}, "masses_of_one_band_and_valley_in_HSE06": {"electron": {"density_of_states": 0.25, "harmonic_mean": 0.25}, "hole": {"density_of_states": 2.1, "harmonic_mean": 1.7}}}, "notes_on_the_results": {"notes_with_values_in_HSE06_unless_they_name_another_method": ["This N_O–v_O(+1) lies 0.44 eV above the lowest that was found at that charge, which lies on site 1 of O's 4 kinds (2 Ga and 2 Zn at a mean 1.99 Å in the crystal) and site 1 of O's 4 kinds (2 Ga and 2 Zn at a mean 1.99 Å in the crystal). The level between the two charges' lowest states, which needs a change of site, is at 1.05 eV from the valence band's edge.", "In the search for starts this pair at +2 lay above its separated parts at every Fermi level, so there it isn't bound, and would last only while they can't move.", "In DD-r²SCAN and HISS an atom ended over 0.25 Å from its start, so the values are for another structure than HSE06's."]}, "run_times": ["HSE06 relaxation and search for lower electronic states in our DFT code, 4 runs (167 atoms): 25 to 43 s each on one H200.", "HSE06 in our DFT code: both charges' relaxations, the points of both curves, and the searches for lower electronic states (167 atoms): 189 s on one H200.", "HSE06 relaxation of the perfect supercell, and band edges in the primitive cell, in our DFT code (168 atoms): 20 s on one H200.", "HSE06 electron–phonon couplings with the band edges in our DFT code (167 atoms): 145 s on one H200.", "DD-r²SCAN in our DFT code: both charges' relaxations, the points of both curves, and the searches for lower electronic states (167 atoms): 302 s on one H200.", "DD-r²SCAN relaxation of the perfect supercell, and band edges in the primitive cell, in our DFT code (168 atoms): 27 s on one H200.", "HISS in our DFT code: both charges' relaxations, the points of both curves, and the searches for lower electronic states (167 atoms): 326 s on one H200.", "HISS relaxation of the perfect supercell, and band edges in the primitive cell, in our DFT code (168 atoms): 41 s on one H200.", "r²SCAN in our DFT code: both charges' relaxations, the points of both curves, and the searches for lower electronic states (167 atoms): 970 s on 32 vCPUs (Intel Xeon).", "r²SCAN relaxation of the perfect supercell, and band edges in the primitive cell, in our DFT code (168 atoms): 18 s on 32 vCPUs (AMD EPYC)."]}